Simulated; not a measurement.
{"material": "amorphous Si₀.₉Sn₀.₁O₂ on GaN", "family": "amorphous insulators on GaN and silicon carbide", "design": {"channel": "GaN", "host": "Si", "guest": "Sn", "share": 0.1, "nitrogen": 0}, "what": "one periodic stack of amorphous Si₀.₉Sn₀.₁O₂ and GaN(0001), with two interfaces", "formula": "Ga120Sn4H18N120O89Si36", "method": "Quenched from the melt with the learned potential PET-MAD, and partly relaxed in r²SCAN with the channel's inner planes held. The barriers use this stack's line-up, HSE06 edges for the channel, and dielectric-dependent PBE0 edges for the vibrating glass. The channel is two mirrored halves, whose backs are capped with hydrogen and face each other across a gap.", "check_against_measurements": {"summary": "Barriers for holes were compared with 18 photoemission values from three groups, mostly of simple oxides on GaN. A change of insulator within one group's values was 0.63 eV off, against 1.03 eV for predicting no change, but among the metal oxides alone it was hardly better than predicting no change. Barriers for electrons failed the same check (1.6 eV off, no better than no change), and oxynitrides, the interface's own dipole and the other properties are unchecked.", "properties": {"barrier for holes": {"bar": "missed, with an error in a change of 0.63 eV, where 0.5 was allowed and predicting no change gives 1.03", "least_change_taken_as_resolved": "0.65 eV"}}, "failed": {"barrier for electrons": "an error in a change of 1.63 eV, against a bar of 0.50 and 1.60 for predicting no change"}}, "known_limit": "Against 12 measured cases on GaN and SiC, ten of this method's conduction edges were within about 0.8 eV, as often high as low. MgO's was about 3 eV too low, and that of an oxide of Al and Ti 1.5 eV too high. So a change in the barrier for electrons between insulators was no better than predicting none.", "caveats": ["By our own rule, a cell is partly crystallised if its cations' strongest Bragg peak is over half a perfect crystal's. Glassy ones have 0.15 to 0.4 of it, and some lie between.", "The hybrid's gaps of these glasses can miss those of real films by about 2 eV either way. Silica's is 9.9 eV against a measured 8.9 (Afanas'ev and Stesmans, 2000), and MgO's barriers on GaN are 2.3 eV for holes and 0.1 for electrons, against a measured 1.2 and 2.8 (Supardan and colleagues, 2019)."], "against_photoemission": "This very pair wasn't compared. In the check's SiO₂ on GaN, the barrier for holes is within 0.1 eV of the median of 2 series of measurements (whose values span 1.2 eV). This design may miss by another amount.", "quench_ps": 13.8, "partly_crystallised": false, "strongest_bragg_peak_of_the_cations": 0.196, "barriers_ev": {"electrons": null, "holes": null}, "r2scan_gap_at_one_k_point_ev": 0.018, "largest_force_left_ev_angstrom": 0.062, "structure_from_learned_potential": {"lattice_angstrom": [[9.567, 5.524, 0.0], [-9.567, 5.524, 0.0], [0.0, 0.0, 48.797]], "sites_fractional": [["Ga", 0.0017, 0.5037, 0.5752], ["Ga", 0.1717, 0.8324, 0.5746], ["Ga", 0.0026, 0.9997, 0.5702], ["Ga", 0.1688, 0.3383, 0.5746], ["Ga", 0.3387, 0.6665, 0.5748], ["Ga", 0.3385, 0.1701, 0.5764], ["Ga", 0.5002, 0.4995, 0.5761], ["Ga", 0.6592, 0.8324, 0.5783], ["Ga", 0.496, 0.996, 0.5749], ["Ga", 0.6669, 0.333, 0.5762], ["Ga", 0.8293, 0.6656, 0.5786], ["Ga", 0.8295, 0.1668, 0.5697], ["N", 0.1713, 0.6654, 0.5609], ["N", 0.3321, 0.0031, 0.5617], ["N", 0.1671, 0.1685, 0.5624], ["N", 0.336, 0.4988, 0.5608], ["N", 0.5027, 0.8356, 0.56], ["N", 0.5033, 0.3331, 0.5613], ["N", 0.6667, 0.6712, 0.5634], ["N", 0.8341, 0.9995, 0.5631], ["N", 0.6631, 0.1632, 0.5609], ["N", 0.8317, 0.5026, 0.5626], ["N", 0.9986, 0.8311, 0.5625], ["N", 0.9965, 0.3332, 0.5615], ["Ga", 0.1683, 0.6665, 0.5219], ["Ga", 0.3334, 0.0007, 0.5222], ["Ga", 0.1687, 0.1684, 0.5218], ["Ga", 0.3351, 0.5011, 0.5218], ["Ga", 0.5004, 0.8335, 0.5217], ["Ga", 0.5008, 0.3337, 0.5222], ["Ga", 0.6664, 0.6673, 0.5234], ["Ga", 0.8314, 0.9979, 0.5215], ["Ga", 0.6642, 0.1662, 0.5213], ["Ga", 0.8324, 0.5005, 0.5228], ["Ga", 0.9992, 0.8306, 0.522], ["Ga", 0.0008, 0.335, 0.5214], ["N", 0.0, 0.5, 0.5086], ["N", 0.1667, 0.8333, 0.5086], ["N", 0.0, 0.0, 0.5086], ["N", 0.1667, 0.3333, 0.5086], ["N", 0.3333, 0.6667, 0.5086], ["N", 0.3333, 0.1667, 0.5086], ["N", 0.5, 0.5, 0.5086], ["N", 0.6667, 0.8333, 0.5086], ["N", 0.5, 0.0, 0.5086], ["N", 0.6667, 0.3333, 0.5086], ["N", 0.8333, 0.6667, 0.5086], ["N", 0.8333, 0.1667, 0.5086], ["Ga", 0.0, 0.5, 0.4685], ["Ga", 0.1667, 0.8333, 0.4685], ["Ga", 0.0, 0.0, 0.4685], ["Ga", 0.1667, 0.3333, 0.4685], ["Ga", 0.3333, 0.6667, 0.4685], ["Ga", 0.3333, 0.1667, 0.4685], ["Ga", 0.5, 0.5, 0.4685], ["Ga", 0.6667, 0.8333, 0.4685], ["Ga", 0.5, 0.0, 0.4685], ["Ga", 0.6667, 0.3333, 0.4685], ["Ga", 0.8333, 0.6667, 0.4685], ["Ga", 0.8333, 0.1667, 0.4685], ["N", 0.1667, 0.6667, 0.4554], ["N", 0.3333, 1.0, 0.4554], ["N", 0.1667, 0.1667, 0.4554], ["N", 0.3333, 0.5, 0.4554], ["N", 0.5, 0.8333, 0.4554], ["N", 0.5, 0.3333, 0.4554], ["N", 0.6667, 0.6667, 0.4554], ["N", 0.8333, 1.0, 0.4554], ["N", 0.6667, 0.1667, 0.4554], ["N", 0.8333, 0.5, 0.4554], ["N", 0.0, 0.8333, 0.4554], ["N", 1.0, 0.3333, 0.4554], ["Ga", 0.1667, 0.6667, 0.4153], ["Ga", 0.3333, 1.0, 0.4153], ["Ga", 0.1667, 0.1667, 0.4153], ["Ga", 0.3333, 0.5, 0.4153], ["Ga", 0.5, 0.8333, 0.4153], ["Ga", 0.5, 0.3333, 0.4153], ["Ga", 0.6667, 0.6667, 0.4153], ["Ga", 0.8333, 1.0, 0.4153], ["Ga", 0.6667, 0.1667, 0.4153], ["Ga", 0.8333, 0.5, 0.4153], ["Ga", 0.0, 0.8333, 0.4153], ["Ga", 1.0, 0.3333, 0.4153], ["N", 0.0, 0.5, 0.4022], ["N", 0.1667, 0.8333, 0.4022], ["N", 0.0, 0.0, 0.4022], ["N", 0.1667, 0.3333, 0.4022], ["N", 0.3333, 0.6667, 0.4022], ["N", 0.3333, 0.1667, 0.4022], ["N", 0.5, 0.5, 0.4022], ["N", 0.6667, 0.8333, 0.4022], ["N", 0.5, 0.0, 0.4022], ["N", 0.6667, 0.3333, 0.4022], ["N", 0.8333, 0.6667, 0.4022], ["N", 0.8333, 0.1667, 0.4022], ["Ga", 0.0, 0.5, 0.3621], ["Ga", 0.1667, 0.8333, 0.3621], ["Ga", 0.0, 0.0, 0.3621], ["Ga", 0.1667, 0.3333, 0.3621], ["Ga", 0.3333, 0.6667, 0.3621], ["Ga", 0.3333, 0.1667, 0.3621], ["Ga", 0.5, 0.5, 0.3621], ["Ga", 0.6667, 0.8333, 0.3621], ["Ga", 0.5, 0.0, 0.3621], ["Ga", 0.6667, 0.3333, 0.3621], ["Ga", 0.8333, 0.6667, 0.3621], ["Ga", 0.8333, 0.1667, 0.3621], ["N", 0.1667, 0.6667, 0.349], ["N", 0.3333, 1.0, 0.349], ["N", 0.1667, 0.1667, 0.349], ["N", 0.3333, 0.5, 0.349], ["N", 0.5, 0.8333, 0.349], ["N", 0.5, 0.3333, 0.349], ["N", 0.6667, 0.6667, 0.349], ["N", 0.8333, 1.0, 0.349], ["N", 0.6667, 0.1667, 0.349], ["N", 0.8333, 0.5, 0.349], ["N", 0.0, 0.8333, 0.349], ["N", 1.0, 0.3333, 0.349], ["H", 0.3333, 1.0, 0.3281], ["H", 0.1667, 0.1667, 0.3281], ["H", 0.3333, 0.5, 0.3281], ["H", 0.5, 0.8333, 0.3281], ["H", 0.6667, 0.6667, 0.3281], ["H", 0.6667, 0.1667, 0.3281], ["H", 0.8333, 0.5, 0.3281], ["H", 0.0, 0.8333, 0.3281], ["H", 1.0, 0.3333, 0.3281], ["Ga", 0.0112, 0.5023, 0.0017], ["Ga", 0.1676, 0.8327, 0.9999], ["Ga", 0.997, 0.9965, 0.9986], ["Ga", 0.1663, 0.3325, 0.9998], ["Ga", 0.3373, 0.6636, 0.0039], ["Ga", 0.3312, 0.1719, 0.9966], ["Ga", 0.5176, 0.4989, 0.9927], ["Ga", 0.6685, 0.8353, 0.0035], ["Ga", 0.501, 0.0024, 0.9981], ["Ga", 0.6726, 0.3547, 0.9999], ["Ga", 0.8217, 0.648, 0.9999], ["Ga", 0.8342, 0.1728, 0.9999], ["N", 0.1742, 0.6718, 0.0151], ["N", 0.3341, 0.0047, 0.011], ["N", 0.1623, 0.1605, 0.0128], ["N", 0.3363, 0.4972, 0.013], ["N", 0.5015, 0.8374, 0.0145], ["N", 0.4957, 0.3312, 0.0127], ["N", 0.665, 0.6678, 0.0131], ["N", 0.8345, 0.0043, 0.0135], ["N", 0.6652, 0.175, 0.0111], ["N", 0.8479, 0.5003, 0.0155], ["N", 0.9942, 0.8256, 0.0113], ["N", 0.0015, 0.3321, 0.0139], ["Ga", 0.1673, 0.6674, 0.0539], ["Ga", 0.334, 0.002, 0.0517], ["Ga", 0.1667, 0.1658, 0.0523], ["Ga", 0.3346, 0.4984, 0.0523], ["Ga", 0.4999, 0.8343, 0.0538], ["Ga", 0.4984, 0.3335, 0.0519], ["Ga", 0.6647, 0.6645, 0.0526], ["Ga", 0.8346, 0.0013, 0.0531], ["Ga", 0.6663, 0.1684, 0.0519], ["Ga", 0.835, 0.4998, 0.054], ["Ga", 0.9987, 0.8319, 0.052], ["Ga", 0.0008, 0.3332, 0.0532], ["N", 0.0, 0.5, 0.0663], ["N", 0.1667, 0.8333, 0.0663], ["N", 0.0, 0.0, 0.0663], ["N", 0.1667, 0.3333, 0.0663], ["N", 0.3333, 0.6667, 0.0663], ["N", 0.3333, 0.1667, 0.0663], ["N", 0.5, 0.5, 0.0663], ["N", 0.6667, 0.8333, 0.0663], ["N", 0.5, 0.0, 0.0663], ["N", 0.6667, 0.3333, 0.0663], ["N", 0.8333, 0.6667, 0.0663], ["N", 0.8333, 0.1667, 0.0663], ["Ga", 0.0, 0.5, 0.1064], ["Ga", 0.1667, 0.8333, 0.1064], ["Ga", 0.0, 0.0, 0.1064], ["Ga", 0.1667, 0.3333, 0.1064], ["Ga", 0.3333, 0.6667, 0.1064], ["Ga", 0.3333, 0.1667, 0.1064], ["Ga", 0.5, 0.5, 0.1064], ["Ga", 0.6667, 0.8333, 0.1064], ["Ga", 0.5, 0.0, 0.1064], ["Ga", 0.6667, 0.3333, 0.1064], ["Ga", 0.8333, 0.6667, 0.1064], ["Ga", 0.8333, 0.1667, 0.1064], ["N", 0.1667, 0.6667, 0.1196], ["N", 0.3333, 1.0, 0.1196], ["N", 0.1667, 0.1667, 0.1196], ["N", 0.3333, 0.5, 0.1196], ["N", 0.5, 0.8333, 0.1196], ["N", 0.5, 0.3333, 0.1196], ["N", 0.6667, 0.6667, 0.1196], ["N", 0.8333, 1.0, 0.1196], ["N", 0.6667, 0.1667, 0.1196], ["N", 0.8333, 0.5, 0.1196], ["N", 0.0, 0.8333, 0.1196], ["N", 1.0, 0.3333, 0.1196], ["Ga", 0.1667, 0.6667, 0.1597], ["Ga", 0.3333, 1.0, 0.1597], ["Ga", 0.1667, 0.1667, 0.1597], ["Ga", 0.3333, 0.5, 0.1597], ["Ga", 0.5, 0.8333, 0.1597], ["Ga", 0.5, 0.3333, 0.1597], ["Ga", 0.6667, 0.6667, 0.1597], ["Ga", 0.8333, 1.0, 0.1597], ["Ga", 0.6667, 0.1667, 0.1597], ["Ga", 0.8333, 0.5, 0.1597], ["Ga", 0.0, 0.8333, 0.1597], ["Ga", 1.0, 0.3333, 0.1597], ["N", 0.0, 0.5, 0.1728], ["N", 0.1667, 0.8333, 0.1728], ["N", 0.0, 0.0, 0.1728], ["N", 0.1667, 0.3333, 0.1728], ["N", 0.3333, 0.6667, 0.1728], ["N", 0.3333, 0.1667, 0.1728], ["N", 0.5, 0.5, 0.1728], ["N", 0.6667, 0.8333, 0.1728], ["N", 0.5, 0.0, 0.1728], ["N", 0.6667, 0.3333, 0.1728], ["N", 0.8333, 0.6667, 0.1728], ["N", 0.8333, 0.1667, 0.1728], ["Ga", 0.0, 0.5, 0.2129], ["Ga", 0.1667, 0.8333, 0.2129], ["Ga", 0.0, 0.0, 0.2129], ["Ga", 0.1667, 0.3333, 0.2129], ["Ga", 0.3333, 0.6667, 0.2129], ["Ga", 0.3333, 0.1667, 0.2129], ["Ga", 0.5, 0.5, 0.2129], ["Ga", 0.6667, 0.8333, 0.2129], ["Ga", 0.5, 0.0, 0.2129], ["Ga", 0.6667, 0.3333, 0.2129], ["Ga", 0.8333, 0.6667, 0.2129], ["Ga", 0.8333, 0.1667, 0.2129], ["N", 0.1667, 0.6667, 0.226], ["N", 0.3333, 1.0, 0.226], ["N", 0.1667, 0.1667, 0.226], ["N", 0.3333, 0.5, 0.226], ["N", 0.5, 0.8333, 0.226], ["N", 0.5, 0.3333, 0.226], ["N", 0.6667, 0.6667, 0.226], ["N", 0.8333, 1.0, 0.226], ["N", 0.6667, 0.1667, 0.226], ["N", 0.8333, 0.5, 0.226], ["N", 0.0, 0.8333, 0.226], ["N", 1.0, 0.3333, 0.226], ["H", 0.3333, 1.0, 0.2469], ["H", 0.1667, 0.1667, 0.2469], ["H", 0.3333, 0.5, 0.2469], ["H", 0.5, 0.8333, 0.2469], ["H", 0.6667, 0.6667, 0.2469], ["H", 0.6667, 0.1667, 0.2469], ["H", 0.8333, 0.5, 0.2469], ["H", 0.0, 0.8333, 0.2469], ["H", 1.0, 0.3333, 0.2469], ["O", 0.017, 0.9443, 0.7653], ["O", 0.301, 0.7873, 0.8697], ["O", 0.294, 0.3472, 0.8614], ["Si", 0.2381, 0.3931, 0.8883], ["Sn", 0.8314, 0.0144, 0.9459], ["Si", 0.3106, 0.0822, 0.8362], ["Si", 0.9921, 0.2308, 0.853], ["O", 0.9611, 0.9651, 0.9614], ["O", 0.787, 0.8149, 0.7193], ["O", 0.822, 0.3889, 0.6565], ["Sn", 0.7354, 0.0816, 0.6799], ["Si", 0.4392, 0.3856, 0.8469], ["O", 0.6517, 0.9628, 0.711], ["Si", 0.5038, 0.0735, 0.7944], ["O", 0.5162, 0.473, 0.6117], ["O", 0.0063, 0.5319, 0.611], ["O", 0.5294, 0.952, 0.7825], ["Si", 0.0957, 0.6716, 0.6287], ["Si", 0.4122, 0.5781, 0.8137], ["O", 0.5441, 0.2903, 0.7166], ["O", 0.0633, 0.3194, 0.8251], ["O", 0.315, 0.7102, 0.7716], ["O", 0.2477, 0.7736, 0.694], ["O", 0.3404, 0.0815, 0.8691], ["O", 0.8867, 0.9111, 0.8139], ["Si", 0.4398, 0.2258, 0.744], ["O", 0.0272, 0.8067, 0.9038], ["O", 0.1886, 0.6706, 0.9208], ["O", 0.5157, 0.7796, 0.9215], ["O", 0.493, 0.389, 0.7543], ["O", 0.0601, 0.1623, 0.6357], ["O", 0.1604, 0.3165, 0.9629], ["Si", 0.8287, 0.7086, 0.7045], ["O", 0.2142, 0.6606, 0.6457], ["Si", 0.1224, 0.352, 0.7942], ["Si", 0.5015, 0.8436, 0.6235], ["O", 0.1765, 0.8061, 0.9631], ["O", 0.5562, 0.4402, 0.8703], ["O", 0.7314, 0.359, 0.8534], ["O", 0.4071, 0.6906, 0.6092], ["O", 0.5743, 0.0882, 0.8648], ["O", 0.7906, 0.6977, 0.672], ["Si", 0.6952, 0.2022, 0.8445], ["Si", 0.1803, 0.6683, 0.9534], ["O", 0.8736, 0.26, 0.6956], ["Si", 0.3358, 0.4931, 0.7079], ["O", 0.8085, 0.5604, 0.8895], ["O", 0.0386, 0.1268, 0.7282], ["O", 0.0602, 0.5249, 0.9656], ["Si", 0.3036, 0.3373, 0.9493], ["Sn", 0.2187, 0.8354, 0.901], ["Si", 0.501, 0.8211, 0.9525], ["O", 0.8148, 0.0006, 0.756], ["O", 0.8115, 0.6778, 0.6151], ["O", 0.1219, 0.0756, 0.6826], ["O", 0.3398, 0.1972, 0.6125], ["O", 0.7583, 0.9857, 0.9082], ["O", 0.5231, 0.7126, 0.7966], ["O", 0.337, 0.5944, 0.6843], ["O", 0.3132, 0.3607, 0.6482], ["Si", 0.1579, 0.3315, 0.6388], ["Sn", 0.8757, 0.7732, 0.7856], ["O", 0.4377, 0.4846, 0.9589], ["O", 0.5894, 0.2711, 0.8991], ["Si", 0.6447, 0.8237, 0.8997], ["O", 0.0184, 0.5313, 0.6927], ["O", 0.6269, 0.1293, 0.6555], ["O", 0.8276, 0.1689, 0.9626], ["Si", 0.3786, 0.6961, 0.8675], ["O", 0.4718, 0.8311, 0.6571], ["Si", 0.9809, 0.9501, 0.8408], ["Si", 0.5746, 0.4501, 0.7244], ["Si", 0.0046, 0.0391, 0.6585], ["Si", 0.9467, 0.3913, 0.675], ["O", 0.1682, 0.3936, 0.6088], ["O", 0.4719, 0.1429, 0.7675], ["O", 0.3441, 0.6926, 0.964], ["O", 0.6501, 0.8365, 0.9648], ["O", 0.1589, 0.8123, 0.6107], ["O", 0.3291, 0.2104, 0.9599], ["Si", 0.0914, 0.6797, 0.7079], ["Si", 0.873, 0.7314, 0.8889], ["O", 0.0628, 0.2022, 0.7793], ["O", 0.5073, 0.9636, 0.9614], ["O", 0.3153, 0.5618, 0.8878], ["O", 0.1084, 0.6432, 0.7394], ["O", 0.3702, 0.0112, 0.815], ["O", 0.2438, 0.3282, 0.702], ["Si", 0.4829, 0.794, 0.7742], ["O", 0.7385, 0.56, 0.7207], ["O", 0.2745, 0.3372, 0.9158], ["O", 0.1435, 0.9974, 0.833], ["O", 0.0858, 0.4533, 0.7756], ["O", 0.4021, 0.2482, 0.8286], ["O", 0.0689, 0.3785, 0.6583], ["O", 0.3999, 0.9996, 0.9115], ["O", 0.6624, 0.8893, 0.6139], ["Si", 0.6683, 0.2842, 0.6433], ["O", 0.6415, 0.1763, 0.8127], ["O", 0.8314, 0.1909, 0.85], ["O", 0.505, 0.5184, 0.8268], ["O", 0.9924, 0.7506, 0.7083], ["O", 0.8553, 0.0071, 0.6699], ["O", 0.2696, 0.5224, 0.735], ["O", 0.5523, 0.7864, 0.8716], ["Si", 0.3197, 0.7188, 0.6711], ["O", 0.0715, 0.3221, 0.8802], ["Si", 0.4803, 0.1128, 0.8876], ["Si", 0.176, 0.1667, 0.7107], ["Si", 0.8867, 0.7367, 0.6442], ["O", 0.7444, 0.7516, 0.901], ["O", 0.2831, 0.1423, 0.7306], ["Si", 0.9854, 0.0685, 0.7587], ["O", 0.6936, 0.5034, 0.976], ["O", 0.9946, 0.683, 0.6512], ["O", 0.3463, 0.6344, 0.8365], ["O", 0.4956, 0.5231, 0.7098], ["O", 0.2919, 0.4474, 0.7965], ["O", 0.99, 0.0837, 0.8562], ["O", 0.9792, 0.9051, 0.6411], ["O", 0.6884, 0.2875, 0.6104], ["Si", 0.1919, 0.5788, 0.7552], ["Si", 0.7095, 0.8941, 0.7325], ["O", 0.564, 0.7844, 0.7475], ["Si", 0.6784, 0.4112, 0.8796], ["Si", 0.4288, 0.3378, 0.6309], ["O", 0.467, 0.9588, 0.6109], ["O", 0.9117, 0.806, 0.8589], ["O", 0.5442, 0.3211, 0.6497]]}, "structure_after_r2scan": {"lattice_angstrom": [[9.567, 5.524, 0.0], [-9.567, 5.524, 0.0], [0.0, 0.0, 48.797]], "sites_fractional": [["Ga", 0.0035, 0.5053, 0.5751], ["Ga", 0.1728, 0.8331, 0.5747], ["Ga", 0.0048, 0.0013, 0.5706], ["Ga", 0.1705, 0.3401, 0.5747], ["Ga", 0.3399, 0.6673, 0.5742], ["Ga", 0.3407, 0.1718, 0.5764], ["Ga", 0.5028, 0.4998, 0.5757], ["Ga", 0.6633, 0.834, 0.5772], ["Ga", 0.4978, 0.9975, 0.5746], ["Ga", 0.6698, 0.3331, 0.5762], ["Ga", 0.8311, 0.6662, 0.5782], ["Ga", 0.8319, 0.1691, 0.5697], ["N", 0.1729, 0.667, 0.5608], ["N", 0.3339, 0.0039, 0.5619], ["N", 0.1696, 0.1702, 0.5627], ["N", 0.3384, 0.5004, 0.5609], ["N", 0.5044, 0.8363, 0.5601], ["N", 0.506, 0.3342, 0.5614], ["N", 0.6689, 0.6714, 0.5632], ["N", 0.8359, 0.0012, 0.563], ["N", 0.6647, 0.1642, 0.5609], ["N", 0.8338, 0.5031, 0.5626], ["N", 0.0009, 0.8324, 0.5628], ["N", 0.9991, 0.3351, 0.5616], ["Ga", 0.1682, 0.6667, 0.5217], ["Ga", 0.3336, 0.0009, 0.5222], ["Ga", 0.169, 0.1686, 0.5219], ["Ga", 0.3353, 0.5012, 0.5217], ["Ga", 0.5004, 0.8335, 0.5215], ["Ga", 0.5012, 0.3338, 0.5222], ["Ga", 0.6667, 0.6671, 0.523], ["Ga", 0.8319, 0.9983, 0.5214], ["Ga", 0.6644, 0.1664, 0.5212], ["Ga", 0.8327, 0.5006, 0.5227], ["Ga", 0.9995, 0.8308, 0.5221], ["Ga", 0.0011, 0.3354, 0.5214], ["N", 0.0, 0.5, 0.5086], ["N", 0.1667, 0.8333, 0.5086], ["N", 0.0, 0.0, 0.5086], ["N", 0.1667, 0.3333, 0.5086], ["N", 0.3333, 0.6667, 0.5086], ["N", 0.3333, 0.1667, 0.5086], ["N", 0.5, 0.5, 0.5086], ["N", 0.6667, 0.8333, 0.5086], ["N", 0.5, 0.0, 0.5086], ["N", 0.6667, 0.3333, 0.5086], ["N", 0.8333, 0.6667, 0.5086], ["N", 0.8333, 0.1667, 0.5086], ["Ga", 0.0, 0.5, 0.4685], ["Ga", 0.1667, 0.8333, 0.4685], ["Ga", 0.0, 0.0, 0.4685], ["Ga", 0.1667, 0.3333, 0.4685], ["Ga", 0.3333, 0.6667, 0.4685], ["Ga", 0.3333, 0.1667, 0.4685], ["Ga", 0.5, 0.5, 0.4685], ["Ga", 0.6667, 0.8333, 0.4685], ["Ga", 0.5, 0.0, 0.4685], ["Ga", 0.6667, 0.3333, 0.4685], ["Ga", 0.8333, 0.6667, 0.4685], ["Ga", 0.8333, 0.1667, 0.4685], ["N", 0.1667, 0.6667, 0.4554], ["N", 0.3333, 1.0, 0.4554], ["N", 0.1667, 0.1667, 0.4554], ["N", 0.3333, 0.5, 0.4554], ["N", 0.5, 0.8333, 0.4554], ["N", 0.5, 0.3333, 0.4554], ["N", 0.6667, 0.6667, 0.4554], ["N", 0.8333, 1.0, 0.4554], ["N", 0.6667, 0.1667, 0.4554], ["N", 0.8333, 0.5, 0.4554], ["N", 0.0, 0.8333, 0.4554], ["N", 1.0, 0.3333, 0.4554], ["Ga", 0.1667, 0.6667, 0.4153], ["Ga", 0.3333, 1.0, 0.4153], ["Ga", 0.1667, 0.1667, 0.4153], ["Ga", 0.3333, 0.5, 0.4153], ["Ga", 0.5, 0.8333, 0.4153], ["Ga", 0.5, 0.3333, 0.4153], ["Ga", 0.6667, 0.6667, 0.4153], ["Ga", 0.8333, 1.0, 0.4153], ["Ga", 0.6667, 0.1667, 0.4153], ["Ga", 0.8333, 0.5, 0.4153], ["Ga", 0.0, 0.8333, 0.4153], ["Ga", 1.0, 0.3333, 0.4153], ["N", 0.0, 0.5, 0.4022], ["N", 0.1667, 0.8333, 0.4022], ["N", 0.0, 0.0, 0.4022], ["N", 0.1667, 0.3333, 0.4022], ["N", 0.3333, 0.6667, 0.4022], ["N", 0.3333, 0.1667, 0.4022], ["N", 0.5, 0.5, 0.4022], ["N", 0.6667, 0.8333, 0.4022], ["N", 0.5, 0.0, 0.4022], ["N", 0.6667, 0.3333, 0.4022], ["N", 0.8333, 0.6667, 0.4022], ["N", 0.8333, 0.1667, 0.4022], ["Ga", 0.0, 0.5, 0.3621], ["Ga", 0.1667, 0.8333, 0.3621], ["Ga", 0.0, 0.0, 0.3621], ["Ga", 0.1667, 0.3333, 0.3621], ["Ga", 0.3333, 0.6667, 0.3621], ["Ga", 0.3333, 0.1667, 0.3621], ["Ga", 0.5, 0.5, 0.3621], ["Ga", 0.6667, 0.8333, 0.3621], ["Ga", 0.5, 0.0, 0.3621], ["Ga", 0.6667, 0.3333, 0.3621], ["Ga", 0.8333, 0.6667, 0.3621], ["Ga", 0.8333, 0.1667, 0.3621], ["N", 0.1667, 0.6667, 0.349], ["N", 0.3333, 1.0, 0.349], ["N", 0.1667, 0.1667, 0.349], ["N", 0.3333, 0.5, 0.349], ["N", 0.5, 0.8333, 0.349], ["N", 0.5, 0.3333, 0.349], ["N", 0.6667, 0.6667, 0.349], ["N", 0.8333, 1.0, 0.349], ["N", 0.6667, 0.1667, 0.349], ["N", 0.8333, 0.5, 0.349], ["N", 0.0, 0.8333, 0.349], ["N", 1.0, 0.3333, 0.349], ["H", 0.3333, 1.0, 0.3281], ["H", 0.1667, 0.1667, 0.3281], ["H", 0.3333, 0.5, 0.3281], ["H", 0.5, 0.8333, 0.3281], ["H", 0.6667, 0.6667, 0.3281], ["H", 0.6667, 0.1667, 0.3281], ["H", 0.8333, 0.5, 0.3281], ["H", 0.0, 0.8333, 0.3281], ["H", 1.0, 0.3333, 0.3281], ["Ga", 0.0083, 0.4995, 0.0018], ["Ga", 0.1644, 0.83, 0.9999], ["Ga", 0.9933, 0.9943, 0.9986], ["Ga", 0.1648, 0.3305, 0.0004], ["Ga", 0.3341, 0.6632, 0.0043], ["Ga", 0.3284, 0.1673, 0.9978], ["Ga", 0.5092, 0.4956, 0.9951], ["Ga", 0.6648, 0.833, 0.0036], ["Ga", 0.498, 0.9999, 0.9981], ["Ga", 0.6691, 0.3491, 0.0], ["Ga", 0.821, 0.6496, 0.9998], ["Ga", 0.8321, 0.1691, 0.9995], ["N", 0.1705, 0.6687, 0.0153], ["N", 0.3314, 0.0011, 0.0113], ["N", 0.1596, 0.1584, 0.0129], ["N", 0.3354, 0.4965, 0.0131], ["N", 0.4987, 0.8357, 0.0145], ["N", 0.4939, 0.3287, 0.0131], ["N", 0.6626, 0.6653, 0.0132], ["N", 0.8313, 0.0014, 0.0136], ["N", 0.6635, 0.1723, 0.0108], ["N", 0.8443, 0.4983, 0.0153], ["N", 0.992, 0.8245, 0.0113], ["N", 0.9991, 0.3294, 0.0138], ["Ga", 0.1669, 0.6673, 0.0542], ["Ga", 0.3336, 0.0011, 0.052], ["Ga", 0.166, 0.1652, 0.0526], ["Ga", 0.3343, 0.4986, 0.0527], ["Ga", 0.4997, 0.8344, 0.054], ["Ga", 0.4983, 0.333, 0.0525], ["Ga", 0.6649, 0.665, 0.053], ["Ga", 0.8343, 0.0011, 0.0533], ["Ga", 0.666, 0.1678, 0.052], ["Ga", 0.8341, 0.4999, 0.0543], ["Ga", 0.9986, 0.8321, 0.0522], ["Ga", 0.0, 0.3324, 0.0533], ["N", 0.0, 0.5, 0.0663], ["N", 0.1667, 0.8333, 0.0663], ["N", 0.0, 0.0, 0.0663], ["N", 0.1667, 0.3333, 0.0663], ["N", 0.3333, 0.6667, 0.0663], ["N", 0.3333, 0.1667, 0.0663], ["N", 0.5, 0.5, 0.0663], ["N", 0.6667, 0.8333, 0.0663], ["N", 0.5, 0.0, 0.0663], ["N", 0.6667, 0.3333, 0.0663], ["N", 0.8333, 0.6667, 0.0663], ["N", 0.8333, 0.1667, 0.0663], ["Ga", 0.0, 0.5, 0.1064], ["Ga", 0.1667, 0.8333, 0.1064], ["Ga", 0.0, 0.0, 0.1064], ["Ga", 0.1667, 0.3333, 0.1064], ["Ga", 0.3333, 0.6667, 0.1064], ["Ga", 0.3333, 0.1667, 0.1064], ["Ga", 0.5, 0.5, 0.1064], ["Ga", 0.6667, 0.8333, 0.1064], ["Ga", 0.5, 0.0, 0.1064], ["Ga", 0.6667, 0.3333, 0.1064], ["Ga", 0.8333, 0.6667, 0.1064], ["Ga", 0.8333, 0.1667, 0.1064], ["N", 0.1667, 0.6667, 0.1196], ["N", 0.3333, 1.0, 0.1196], ["N", 0.1667, 0.1667, 0.1196], ["N", 0.3333, 0.5, 0.1196], ["N", 0.5, 0.8333, 0.1196], ["N", 0.5, 0.3333, 0.1196], ["N", 0.6667, 0.6667, 0.1196], ["N", 0.8333, 1.0, 0.1196], ["N", 0.6667, 0.1667, 0.1196], ["N", 0.8333, 0.5, 0.1196], ["N", 0.0, 0.8333, 0.1196], ["N", 1.0, 0.3333, 0.1196], ["Ga", 0.1667, 0.6667, 0.1597], ["Ga", 0.3333, 1.0, 0.1597], ["Ga", 0.1667, 0.1667, 0.1597], ["Ga", 0.3333, 0.5, 0.1597], ["Ga", 0.5, 0.8333, 0.1597], ["Ga", 0.5, 0.3333, 0.1597], ["Ga", 0.6667, 0.6667, 0.1597], ["Ga", 0.8333, 1.0, 0.1597], ["Ga", 0.6667, 0.1667, 0.1597], ["Ga", 0.8333, 0.5, 0.1597], ["Ga", 0.0, 0.8333, 0.1597], ["Ga", 1.0, 0.3333, 0.1597], ["N", 0.0, 0.5, 0.1728], ["N", 0.1667, 0.8333, 0.1728], ["N", 0.0, 0.0, 0.1728], ["N", 0.1667, 0.3333, 0.1728], ["N", 0.3333, 0.6667, 0.1728], ["N", 0.3333, 0.1667, 0.1728], ["N", 0.5, 0.5, 0.1728], ["N", 0.6667, 0.8333, 0.1728], ["N", 0.5, 0.0, 0.1728], ["N", 0.6667, 0.3333, 0.1728], ["N", 0.8333, 0.6667, 0.1728], ["N", 0.8333, 0.1667, 0.1728], ["Ga", 0.0, 0.5, 0.2129], ["Ga", 0.1667, 0.8333, 0.2129], ["Ga", 0.0, 0.0, 0.2129], ["Ga", 0.1667, 0.3333, 0.2129], ["Ga", 0.3333, 0.6667, 0.2129], ["Ga", 0.3333, 0.1667, 0.2129], ["Ga", 0.5, 0.5, 0.2129], ["Ga", 0.6667, 0.8333, 0.2129], ["Ga", 0.5, 0.0, 0.2129], ["Ga", 0.6667, 0.3333, 0.2129], ["Ga", 0.8333, 0.6667, 0.2129], ["Ga", 0.8333, 0.1667, 0.2129], ["N", 0.1667, 0.6667, 0.226], ["N", 0.3333, 1.0, 0.226], ["N", 0.1667, 0.1667, 0.226], ["N", 0.3333, 0.5, 0.226], ["N", 0.5, 0.8333, 0.226], ["N", 0.5, 0.3333, 0.226], ["N", 0.6667, 0.6667, 0.226], ["N", 0.8333, 1.0, 0.226], ["N", 0.6667, 0.1667, 0.226], ["N", 0.8333, 0.5, 0.226], ["N", 0.0, 0.8333, 0.226], ["N", 1.0, 0.3333, 0.226], ["H", 0.3333, 1.0, 0.2469], ["H", 0.1667, 0.1667, 0.2469], ["H", 0.3333, 0.5, 0.2469], ["H", 0.5, 0.8333, 0.2469], ["H", 0.6667, 0.6667, 0.2469], ["H", 0.6667, 0.1667, 0.2469], ["H", 0.8333, 0.5, 0.2469], ["H", 0.0, 0.8333, 0.2469], ["H", 1.0, 0.3333, 0.2469], ["O", 0.0438, 0.9672, 0.7632], ["O", 0.2791, 0.7564, 0.8682], ["O", 0.3246, 0.3353, 0.8643], ["Si", 0.2398, 0.3688, 0.8871], ["Sn", 0.8206, 0.0027, 0.945], ["Si", 0.2872, 0.0487, 0.8299], ["Si", 0.993, 0.2042, 0.8493], ["O", 0.9537, 0.9604, 0.9615], ["O", 0.7978, 0.8177, 0.7187], ["O", 0.8303, 0.3916, 0.6569], ["Sn", 0.7406, 0.0846, 0.6809], ["Si", 0.4227, 0.3444, 0.8393], ["O", 0.653, 0.9586, 0.7109], ["Si", 0.5138, 0.0681, 0.7928], ["O", 0.5179, 0.4771, 0.6117], ["O", 0.0143, 0.5357, 0.611], ["O", 0.5445, 0.9496, 0.7814], ["Si", 0.1038, 0.674, 0.6289], ["Si", 0.4062, 0.5647, 0.8124], ["O", 0.5509, 0.2958, 0.7158], ["O", 0.0576, 0.3202, 0.8249], ["O", 0.3228, 0.7106, 0.7706], ["O", 0.2551, 0.7777, 0.694], ["O", 0.3346, 0.0657, 0.8619], ["O", 0.8778, 0.8656, 0.8083], ["Si", 0.4507, 0.2276, 0.7435], ["O", 0.9966, 0.7634, 0.9008], ["O", 0.1819, 0.6605, 0.921], ["O", 0.5042, 0.7722, 0.9217], ["O", 0.5041, 0.3888, 0.755], ["O", 0.0685, 0.162, 0.6359], ["O", 0.1655, 0.3175, 0.9634], ["Si", 0.8342, 0.708, 0.704], ["O", 0.2173, 0.6573, 0.6467], ["Si", 0.1151, 0.3536, 0.7935], ["Si", 0.5035, 0.8431, 0.6237], ["O", 0.1661, 0.7971, 0.9634], ["O", 0.5639, 0.3502, 0.8486], ["O", 0.7696, 0.3236, 0.8596], ["O", 0.3968, 0.6924, 0.6097], ["O", 0.5682, 0.0618, 0.8652], ["O", 0.7937, 0.6933, 0.6717], ["Si", 0.6994, 0.1683, 0.8457], ["Si", 0.1734, 0.662, 0.9534], ["O", 0.8778, 0.2627, 0.6967], ["Si", 0.3437, 0.4964, 0.7084], ["O", 0.7629, 0.5335, 0.8835], ["O", 0.0531, 0.147, 0.7279], ["O", 0.0554, 0.5175, 0.9659], ["Si", 0.3023, 0.3258, 0.9491], ["Sn", 0.1935, 0.8077, 0.8978], ["Si", 0.4923, 0.8176, 0.9523], ["O", 0.8224, 0.0011, 0.7545], ["O", 0.8181, 0.6763, 0.615], ["O", 0.126, 0.0755, 0.6832], ["O", 0.3515, 0.199, 0.6128], ["O", 0.7482, 0.97, 0.9075], ["O", 0.5203, 0.7048, 0.7974], ["O", 0.347, 0.5994, 0.6849], ["O", 0.3201, 0.3625, 0.6483], ["Si", 0.1637, 0.3311, 0.6391], ["Sn", 0.933, 0.7763, 0.7785], ["O", 0.4395, 0.4713, 0.9596], ["O", 0.56, 0.2517, 0.8951], ["Si", 0.6296, 0.8078, 0.8993], ["O", 0.027, 0.533, 0.693], ["O", 0.6336, 0.1334, 0.6562], ["O", 0.8264, 0.1614, 0.9621], ["Si", 0.3619, 0.67, 0.8668], ["O", 0.476, 0.8335, 0.6571], ["Si", 0.9697, 0.9148, 0.8356], ["Si", 0.5823, 0.4539, 0.725], ["Si", 0.0098, 0.0402, 0.6589], ["Si", 0.9535, 0.392, 0.6755], ["O", 0.1722, 0.3932, 0.6092], ["O", 0.4904, 0.1453, 0.7661], ["O", 0.3377, 0.6881, 0.9644], ["O", 0.6407, 0.832, 0.965], ["O", 0.1745, 0.8159, 0.6111], ["O", 0.3215, 0.1974, 0.9608], ["Si", 0.0983, 0.6828, 0.7075], ["Si", 0.843, 0.7043, 0.886], ["O", 0.0501, 0.2022, 0.7796], ["O", 0.4976, 0.9595, 0.9611], ["O", 0.2987, 0.5356, 0.8873], ["O", 0.1152, 0.6506, 0.7394], ["O", 0.369, 0.9961, 0.8102], ["O", 0.2615, 0.3329, 0.701], ["Si", 0.4907, 0.7888, 0.7739], ["O", 0.7467, 0.5626, 0.7212], ["O", 0.2724, 0.321, 0.9163], ["O", 0.1231, 0.9289, 0.8291], ["O", 0.083, 0.4601, 0.7756], ["O", 0.3288, 0.2066, 0.8203], ["O", 0.0749, 0.376, 0.6593], ["O", 0.3682, 0.9815, 0.9073], ["O", 0.6591, 0.8754, 0.6138], ["Si", 0.6759, 0.288, 0.6435], ["O", 0.6411, 0.1627, 0.8144], ["O", 0.8241, 0.1335, 0.8478], ["O", 0.4898, 0.4931, 0.8244], ["O", 0.9988, 0.7531, 0.7078], ["O", 0.8605, 0.0119, 0.6698], ["O", 0.2652, 0.5164, 0.7347], ["O", 0.5343, 0.7649, 0.8717], ["Si", 0.3263, 0.7209, 0.6715], ["O", 0.0744, 0.282, 0.8777], ["Si", 0.4603, 0.0913, 0.8833], ["Si", 0.1873, 0.1722, 0.7105], ["Si", 0.8917, 0.7364, 0.6441], ["O", 0.7241, 0.7305, 0.9011], ["O", 0.2922, 0.1455, 0.7307], ["Si", 0.992, 0.0776, 0.7573], ["O", 0.6961, 0.5005, 0.9762], ["O", 0.0034, 0.6873, 0.6512], ["O", 0.3349, 0.6096, 0.836], ["O", 0.5046, 0.532, 0.7121], ["O", 0.2846, 0.4416, 0.7941], ["O", 0.0131, 0.0692, 0.8465], ["O", 0.9815, 0.905, 0.6416], ["O", 0.6961, 0.2917, 0.6107], ["Si", 0.1949, 0.5806, 0.7548], ["Si", 0.7149, 0.891, 0.732], ["O", 0.5744, 0.7778, 0.7478], ["Si", 0.6685, 0.3734, 0.8735], ["Si", 0.4363, 0.3404, 0.6311], ["O", 0.4821, 0.9673, 0.6112], ["O", 0.8832, 0.7901, 0.8575], ["O", 0.5538, 0.3282, 0.65]]}, "definitions": "The barrier for holes is the channel's valence edge less the insulator's, and that for electrons is the insulator's conduction edge less the channel's. By our own rule, the glass's valence edge passes over one filled level for every 20 anions, which in oxides usually puts it 0.2 to 0.7 eV under the highest, and with nitrogen can put it further. Its conduction edge passes over up to as many empty levels that are spread over fewer than ten atoms.", "notes_on_the_results": {"why_null": "Most of this design's stacks have no gap, so charge can cross their interfaces and pin the line-up. The mean barriers are left null, as are those of each stack with no gap."}, "run_times": ["r²SCAN and HSE06 on the channel's crystal (4 atoms): 11 s on 16 vCPUs (Intel Xeon).", "melt, quench and vibrations of the glass with PET-MAD, 6 runs (117 atoms): 1,488 to 1,783 s each on 4 vCPUs (Intel Xeon).", "r²SCAN relaxation of the glass in the DFT code, 6 runs (117 atoms): 205 to 580 s each on 16 vCPUs (AMD EPYC, Intel Xeon).", "levels of the glass in the DFT code, once with HSE06 and twice with dielectric-dependent PBE0, 6 runs (117 atoms): 222 to 464 s each on 16 vCPUs (AMD EPYC).", "melt and quench of the insulator on the channel with PET-MAD, 10 runs (297 atoms): 711 to 2,022 s each on 16 vCPUs (AMD EPYC, Intel Xeon).", "r²SCAN relaxation of the stack in the DFT code, 10 runs (387 atoms): 517 to 1,446 s each on 16 vCPUs (AMD EPYC, Intel Xeon)."]}